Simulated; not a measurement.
{"formula": "FeNbSe3", "space_group": "P2_1/m", "property": "relaxed structure and formation energy", "method": {"name": "r²SCAN+rVV10", "program": "dft", "known_error": "On layered crystals in our tests, it missed measured formation enthalpies by 0.08 eV per atom and volumes by 1.9% on average. Its competing phases and elements may have used any of our builds. Put on one zero, their energies agreed within 0.13 meV per atom in nine of ten, but about one magnetic run in fifty ended in another state."}, "notes": ["A learned potential took the relaxation's first steps, and DFT finished it. No distortion of lower symmetry was looked for, except any that an order of spins or orbitals brings, so the crystal may be unstable against one.", "The hull is built from a list of measured and predicted phases of these elements, in the same method. Most of those were relaxed by a learned potential and then loosely by DFT, which in a few left the potential's cell as it was.", "In our tests the cohesive energies of 22 transition metals missed by 0.4 eV per atom on average, and a compound carries its elements' errors in proportion.", "A label such as Se1 counts that element's sites, in the structure's order.", "The formation energy is relative to ferromagnetic bcc Fe, bcc Nb and trigonal Se.", "Our list of phases has no other structure of this formula, so none was compared.", "r²SCAN+rVV10 can give a metal moments that are too large, or that the real one lacks, and can choose the wrong order."], "caution": "Some of these results are doubtful; see the notes after them.", "values": {"formation_energy_eV_per_atom": -0.73, "energy_above_hull_meV_per_atom": 35, "cohesive_energy_eV_per_atom": 4.69, "band_gap_eV": 0.0, "states_at_fermi_level_per_eV_per_atom": 0.15, "unenhanced_sommerfeld_coefficient_mJ_per_K2_per_mol_of_atoms": 0.35, "density_g_per_cm3": 5.83, "volume_Å3_per_atom": 21.96, "magnetic_order": "antiferromagnetic", "kind_of_order_is_decided_in_this_method": true, "net_moment_μB_per_formula_unit": 0.0, "dimensions_of_bonding": 2, "is_polar": false, "nearest_neighbours_Å": {"Fe–Se": 2.35, "Nb–Se": 2.58}, "neighbours": {"Fe": "4 Se (1 at 2.35, 2 at 2.41 and 1 at 2.43 Å), 2 Nb at 2.79 Å and 2 Fe at 2.81 Å [FeSe₄ tetrahedron, angles 94 to 120°]", "Nb": "6 Se at 2.58 to 2.68 Å and 2 Fe at 2.79 Å [NbSe₆ octahedron, angles 84 to 103°]", "Se1": "3 Fe (2 at 2.41 and 1 at 2.43 Å) and 1 Nb at 2.68 Å", "Se2": "1 Fe at 2.35 Å and 2 Nb at 2.58 Å", "Se3": "3 Nb (2 at 2.64 and 1 at 2.67 Å)"}, "shortest_distances_of_other_pairs_Å": {"Nb–Nb": 3.52}, "lowest_mixture_of_other_formulas": [{"formula": "FeNb4Se8", "space_group": "P6_3/mmc", "share_of_atoms": 0.52, "formation_energy_eV_per_atom": -0.964, "structure_is_from": "the Materials Project"}, {"formula": "Fe4Se5", "space_group": "P4/n", "share_of_atoms": 0.36, "formation_energy_eV_per_atom": -0.396, "structure_is_from": "our own calculations"}, {"formula": "NbSe2", "space_group": "P6_3/mmc", "share_of_atoms": 0.12, "formation_energy_eV_per_atom": -1.009, "structure_is_from": "the Materials Project"}], "energy_above_that_mixture_meV_per_atom": 35}, "structure": {"cell": {"a": 6.983, "b": 3.519, "c": 9.914, "beta": 115.68}, "sites": [["Fe", "2e", 0.042, 0.25, 0.4057], ["Nb", "2e", 0.9627, 0.25, 0.8142], ["Se", "2e", 0.22, 0.25, 0.6778], ["Se", "2e", 0.3219, 0.25, 0.3345], ["Se", "2e", 0.7746, 0.25, 0.9981]], "relaxed_in": "r²SCAN+rVV10", "before_relaxation": {"source": "a calculated one, made by putting other elements into a structure from the Materials Project or the Crystallography Open Database and relaxing it with the learned potential PET-OMat", "space_group": "P2_1/m", "cell": {"a": 7.546, "b": 3.442, "c": 9.866, "beta": 112.36}, "sites": [["Fe", "2e", 0.0291, 0.25, 0.4097], ["Nb", "2e", 0.9769, 0.25, 0.8239], ["Se", "2e", 0.209, 0.25, 0.6735], ["Se", "2e", 0.2822, 0.25, 0.3237], ["Se", "2e", 0.7787, 0.25, 0.9981]]}}, "notes_on_the_results": {"notes": ["The states at the Fermi level are averaged over about 0.1 eV. Its bands overlap so little that this average may be what gives it most of them, so they and the Sommerfeld coefficient are only rough.", "Through its 4 Se, Fe shares edges with 2 Fe and 2 Nb, and corners with 2 Fe (Fe–Se–Fe 94°) and 1 Nb. Through its 6 Se, Nb shares edges with 2 Fe and 4 Nb, and a corner with 1 Fe.", "The strongest bonds, judged by their lengths, form layers, and the shortest contact between those is Se–Se at 3.60 Å.", "Any gap is under 0.05 eV, as the valence and conduction bands touch or nearly do.", "Its bands, in r²SCAN+rVV10, touch or overlap only slightly, and that functional can close a real gap."]}, "run_times": {"relaxation_and_ground_state": ["r²SCAN+rVV10 single point (10 atoms, 48 k-points, spin-polarised): 15 s on 4 vCPUs (Intel Xeon 6975P-C).", "r²SCAN+rVV10 relaxation, 3 runs (10 atoms): from 42 s (168 k-points, 9 steps) to 2.9 min (160 k-points, spin-polarised, 12 steps) on 4 vCPUs (Intel Xeon), summing to 6.1 min.", "r²SCAN+rVV10 relaxation (10 atoms, 400 k-points, spin-polarised, 5 steps): 12 s on one H100 GPU.", "r²SCAN+rVV10 single point, 15 runs (light settings): from 9 s (10 atoms, 150 k-points, spin-polarised) to 3.5 min (20 atoms, 75 k-points, spin-polarised) on 4 vCPUs, summing to 11 min.", "r²SCAN+rVV10 single point, 5 runs (spin-polarised, light settings): from 8 s (20 atoms, 72 k-points) to 63 s (40 atoms, 36 k-points) on 16 vCPUs (AMD EPYC), summing to 2.8 min.", "r²SCAN+rVV10 single point, 2 runs (10 atoms, spin-polarised, light settings): 28 s (140 k-points) and 92 s (144 k-points) on 4 vCPUs.", "r²SCAN+rVV10 relaxation (10 atoms, 168 k-points, spin-polarised, 7 steps): 2.4 min on 4 vCPUs (Intel Xeon 6975P-C).", "r²SCAN+rVV10 relaxation, 7 runs (spin-polarised): from 43 s (20 atoms, 90 k-points, 8 steps) to 11 min (40 atoms, 45 k-points, 11 steps) on 16 vCPUs, summing to 22 min.", "r²SCAN+rVV10 single point with band energies (20 atoms, 224 k-points, bands at 164 k-points, spin-polarised): 74 s on 16 vCPUs (AMD EPYC).", "r²SCAN+rVV10 single point with band energies, 2 runs (20 atoms, 224 k-points, bands at 45 k-points, spin-polarised): 4 to 5 s each on one H100 GPU.", "Together these used 8.4 vCPU-hours and 21 s of an H100."]}}